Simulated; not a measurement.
{"series": "Ga through sheets with two chalcogen vacancies, one in each face and as close as they can be", "what_changes": "the sheet", "about": "These values are gathered from the members' own records, and the series may have further members that aren't given here. A pair of members is compared in the methods that have both. The methods disagree on it if two put it in opposite orders, each by more than any stated margin, and it's otherwise too close to tell if one is within that margin. Signs are counted likewise. A percentage is null where the mean size is within the margin. Agreement between methods doesn't show that they're right.", "quantities": [{"quantity": "the barrier for one neutral atom to pass through, from where it lands on the upper face (0 where it falls into the opening; a low one can hide a deep trap, as it leaves out the energy to get away), in eV", "methods_and_checks": ["Plane-wave PAW DFT in our DFT code, on a neutral, free-standing sheet. r²SCAN+rVV10 (in TaS₂ and NbS₂, rev-vdW-DF2) relaxed the minima and paths, which the learned potential PET-MAD-S 1.6 proposed, and the other functionals are single points at its structures. The barriers are unchecked, as we found no measured one for a metal's passage through a known opening. Against related measurements, mostly on supported sheets or bulk crystals, r²SCAN+rVV10 missed two of our marks. Taking a top under the free atom's energy plus 0.3 eV as passable, it gave 4 of 5 reported outcomes (3 of them inferred with DFT's help), but not the only one that was blocked, Au at bilayer silica. For K on graphene it gave a binding 46% (0.46 eV) stronger, and a height just over 7% lower, than those on graphite, against marks of 25% and 7%. It met our marks on 6 bond lengths in graphene's holes (1.2% off on average; 4 are EXAFS fits of N-doped carbon powders) and on adatoms' sites and magnetism (5 of 6 right, but not Co's site). The search can miss a lower path or minimum. A second one, with other random starts and twice the effort, moved 5 of 58 random cases' barriers by over 0.1 eV: one down by 0.4 eV (53%), and four up by 8 to 14%. Another learned potential led DFT to a barrier over 0.1 eV lower in 2 of 27 (by 4 to 5%), and to such a deeper minimum in 1 of 28 (by 7% of its binding). Cells about twice as large moved 10 barriers by 0.05 eV on average (1.5% of their mean, but 45% of the smallest), and their binding energies by up to 7%, though the cases that depend most on the k-mesh weren't among them. In 4 cases VASP, on the same structures, differed by up to 0.02 eV in the barrier (at most 8%) and up to 0.13 eV in the binding energy (29% of that one)."], "members": [{"member": "monolayer 1H-MoSe₂", "r²SCAN+rVV10": 2.01, "HSE06+rVV10": 1.78, "rev-vdW-DF2": 2.4, "RPBE": 2.6}, {"member": "monolayer 1H-MoS₂", "r²SCAN+rVV10": 2.93, "HSE06+rVV10": 2.71, "rev-vdW-DF2": 3.13, "RPBE": 3.32}, {"member": "monolayer 1H-MoTe₂", "note": "A trap lies on the path, out of which the atom has to climb about 1.0 eV in r²SCAN+rVV10, more than the barrier from above. In r²SCAN+rVV10 the opening holds the atom 1.7 eV more tightly than the perfect sheet does, so getting away costs more than passing.", "r²SCAN+rVV10": 0.3, "HSE06+rVV10": 0.27, "rev-vdW-DF2": 0.53, "RPBE": 0.53}, {"member": "monolayer 1H-NbS₂", "rev-vdW-DF2": 1.38, "RPBE": 1.53}, {"member": "monolayer 1H-TaS₂", "rev-vdW-DF2": 1.21, "r²SCAN+rVV10": 0.9, "RPBE": 1.55}, {"member": "monolayer 1H-WSe₂", "r²SCAN+rVV10": 2.23, "HSE06+rVV10": 2.2, "rev-vdW-DF2": 2.5, "RPBE": 2.68}, {"member": "monolayer 1H-WS₂", "r²SCAN+rVV10": 3.59, "HSE06+rVV10": 3.51, "rev-vdW-DF2": 3.88, "RPBE": 4.13}, {"member": "monolayer 1T-HfSe₂", "note": "In r²SCAN+rVV10 the cell's moment is 3 μB at the upper landing and 1 at the top, so the barrier assumes that the spin changes freely on the way. In r²SCAN+rVV10 the opening holds the atom 0.5 eV more tightly than the perfect sheet does, so getting away costs more than passing. The finer k-mesh moved r²SCAN+rVV10's barrier from 0.19 to 0.14 eV, so it probably depends on the cell's size too. On that mesh the guest leaves a band partly filled, which at this coverage costs an energy that a lone atom wouldn't pay. ", "r²SCAN+rVV10": 0.14, "HSE06+rVV10": 0.09, "rev-vdW-DF2": 0.24, "RPBE": 0.42}, {"member": "monolayer 1T-HfS₂", "note": "In r²SCAN+rVV10 the cell's moment is 3 μB at the upper landing and 1 at the top, so the barrier assumes that the spin changes freely on the way. The finer k-mesh moved r²SCAN+rVV10's barrier from 0.58 to 0.25 eV, so it probably depends on the cell's size too. On that mesh the guest leaves a band partly filled, which at this coverage costs an energy that a lone atom wouldn't pay.", "r²SCAN+rVV10": 0.25, "HSE06+rVV10": 0.15, "rev-vdW-DF2": 0.6, "RPBE": 0.84}, {"member": "monolayer 1T-PtSe₂", "note": "In r²SCAN+rVV10 the opening holds the atom 2.5 eV more tightly than the perfect sheet does, so getting away costs more than passing. The finer k-mesh moved r²SCAN+rVV10's binding energy from 3.98 to 4.26 eV, so it probably depends on the cell's size too.", "r²SCAN+rVV10": 1.01, "HSE06+rVV10": 1.02, "rev-vdW-DF2": 0.9, "RPBE": 0.86}, {"member": "monolayer 1T-PtS₂", "note": "A trap lies on the path, out of which the atom has to climb about 1.2 eV in r²SCAN+rVV10, more than the barrier from above. In r²SCAN+rVV10 the opening holds the atom 1.9 eV more tightly than the perfect sheet does, so getting away costs more than passing. ", "r²SCAN+rVV10": 0.77, "HSE06+rVV10": 0.73, "rev-vdW-DF2": 1.14, "RPBE": 1.21}, {"member": "monolayer 1T-SnS₂", "note": "The finer k-mesh moved r²SCAN+rVV10's barrier from 0.70 to 0.49 eV, so it probably depends on the cell's size too. On that mesh the guest leaves a band partly filled, which at this coverage costs an energy that a lone atom wouldn't pay.", "r²SCAN+rVV10": 0.49, "HSE06+rVV10": 0.43, "rev-vdW-DF2": 0.99, "RPBE": 1.12}, {"member": "monolayer 1T-TiS₂", "note": "In r²SCAN+rVV10 the cell's moment is 5 μB at the upper landing and 1 at the top, so the barrier assumes that the spin changes freely on the way. ", "r²SCAN+rVV10": 1.36, "HSE06+rVV10": 1.59, "rev-vdW-DF2": 1.41, "RPBE": 1.73}, {"member": "monolayer 1T-ZrS₂", "note": "In r²SCAN+rVV10 the cell's moment is 1 μB at the upper landing and 3 at the top, so the barrier assumes that the spin changes freely on the way. The finer k-mesh moved r²SCAN+rVV10's barrier from 0.59 to 0.39 eV, so it probably depends on the cell's size too. On that mesh the guest leaves a band partly filled, which at this coverage costs an energy that a lone atom wouldn't pay. ", "r²SCAN+rVV10": 0.39, "HSE06+rVV10": 0.21, "rev-vdW-DF2": 0.67, "RPBE": 0.82}]}, {"quantity": "the atom's binding energy in the deepest minimum that was found at the opening with the sheet's atoms in their places, from the free atom (positive where it binds), in eV", "methods_and_checks": ["Plane-wave PAW DFT in our DFT code, on a neutral, free-standing sheet. r²SCAN+rVV10 (in TaS₂ and NbS₂, rev-vdW-DF2) relaxed the minima and paths, which the learned potential PET-MAD-S 1.6 proposed, and the other functionals are single points at its structures. The barriers are unchecked, as we found no measured one for a metal's passage through a known opening. Against related measurements, mostly on supported sheets or bulk crystals, r²SCAN+rVV10 missed two of our marks. Taking a top under the free atom's energy plus 0.3 eV as passable, it gave 4 of 5 reported outcomes (3 of them inferred with DFT's help), but not the only one that was blocked, Au at bilayer silica. For K on graphene it gave a binding 46% (0.46 eV) stronger, and a height just over 7% lower, than those on graphite, against marks of 25% and 7%. It met our marks on 6 bond lengths in graphene's holes (1.2% off on average; 4 are EXAFS fits of N-doped carbon powders) and on adatoms' sites and magnetism (5 of 6 right, but not Co's site). The search can miss a lower path or minimum. A second one, with other random starts and twice the effort, moved 5 of 58 random cases' barriers by over 0.1 eV: one down by 0.4 eV (53%), and four up by 8 to 14%. Another learned potential led DFT to a barrier over 0.1 eV lower in 2 of 27 (by 4 to 5%), and to such a deeper minimum in 1 of 28 (by 7% of its binding). Cells about twice as large moved 10 barriers by 0.05 eV on average (1.5% of their mean, but 45% of the smallest), and their binding energies by up to 7%, though the cases that depend most on the k-mesh weren't among them. In 4 cases VASP, on the same structures, differed by up to 0.02 eV in the barrier (at most 8%) and up to 0.13 eV in the binding energy (29% of that one)."], "members": [{"member": "monolayer 1H-MoSe₂", "r²SCAN+rVV10": 2.41, "HSE06+rVV10": 2.64, "rev-vdW-DF2": 2.29}, {"member": "monolayer 1H-MoS₂", "r²SCAN+rVV10": 2.47, "HSE06+rVV10": 2.69, "rev-vdW-DF2": 2.37, "RPBE": 1.78}, {"member": "monolayer 1H-MoTe₂", "note": "In its deepest minimum the guest has taken the site of one Mo, which it has pushed 2.0 Å away. That minimum still counts, as that atom keeps at least half of its bonds.", "r²SCAN+rVV10": 3.06, "HSE06+rVV10": 3.75, "rev-vdW-DF2": 2.62, "RPBE": 1.94}, {"member": "monolayer 1H-NbS₂", "rev-vdW-DF2": 3.06, "r²SCAN+rVV10": 3.28, "RPBE": 2.48}, {"member": "monolayer 1H-TaS₂", "rev-vdW-DF2": 2.92, "r²SCAN+rVV10": 3.04, "RPBE": 2.31}, {"member": "monolayer 1H-WSe₂", "r²SCAN+rVV10": 2.21, "HSE06+rVV10": 2.38, "rev-vdW-DF2": 2.11, "RPBE": 1.51}, {"member": "monolayer 1H-WS₂", "r²SCAN+rVV10": 2.22, "HSE06+rVV10": 2.38, "rev-vdW-DF2": 2.15, "RPBE": 1.55}, {"member": "monolayer 1T-HfSe₂", "note": "The finer k-mesh moved r²SCAN+rVV10's barrier from 0.19 to 0.14 eV, so it probably depends on the cell's size too. On that mesh the guest leaves a band partly filled, which at this coverage costs an energy that a lone atom wouldn't pay. ", "r²SCAN+rVV10": 2.65, "HSE06+rVV10": 2.65, "rev-vdW-DF2": 2.4, "RPBE": 1.89}, {"member": "monolayer 1T-HfS₂", "note": "The finer k-mesh moved r²SCAN+rVV10's barrier from 0.58 to 0.25 eV, so it probably depends on the cell's size too. On that mesh the guest leaves a band partly filled, which at this coverage costs an energy that a lone atom wouldn't pay.", "r²SCAN+rVV10": 2.4, "HSE06+rVV10": 2.5, "rev-vdW-DF2": 2.31, "RPBE": 1.84}, {"member": "monolayer 1T-PtSe₂", "note": "The finer k-mesh moved r²SCAN+rVV10's binding energy from 3.98 to 4.26 eV, so it probably depends on the cell's size too.", "r²SCAN+rVV10": 4.26, "HSE06+rVV10": 4.34, "rev-vdW-DF2": 3.63, "RPBE": 2.9}, {"member": "monolayer 1T-PtS₂", "r²SCAN+rVV10": 3.67, "HSE06+rVV10": 3.8, "rev-vdW-DF2": 3.07, "RPBE": 2.33}, {"member": "monolayer 1T-SnS₂", "note": "The finer k-mesh moved r²SCAN+rVV10's barrier from 0.70 to 0.49 eV, so it probably depends on the cell's size too. On that mesh the guest leaves a band partly filled, which at this coverage costs an energy that a lone atom wouldn't pay.", "r²SCAN+rVV10": 2.2, "HSE06+rVV10": 2.11, "rev-vdW-DF2": 2.28, "RPBE": 1.75}, {"member": "monolayer 1T-TiS₂", "r²SCAN+rVV10": 2.82, "HSE06+rVV10": 3.02, "rev-vdW-DF2": 2.72, "RPBE": 2.25}, {"member": "monolayer 1T-ZrS₂", "note": "The finer k-mesh moved r²SCAN+rVV10's barrier from 0.59 to 0.39 eV, so it probably depends on the cell's size too. On that mesh the guest leaves a band partly filled, which at this coverage costs an energy that a lone atom wouldn't pay. ", "r²SCAN+rVV10": 2.36, "HSE06+rVV10": 2.35, "rev-vdW-DF2": 2.33, "RPBE": 1.82}]}]}